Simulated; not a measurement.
{"formula": "La2Ir3CuSi4", "space_group": "P-4m2", "property": "Mössbauer parameters", "of": {"nucleus": "193Ir"}, "method": {"name": "r²SCAN", "program": "dft", "known_error": "These runs use's own PAW data, which differ from the ground state's."}, "notes": ["Spin–orbit coupling is left out, which can move the gradients at and beside Ir. In our tests it moved some heavy elements' by next to nothing, and Bi's in Bi₂Se₃ by over half."], "values": {"sites": {"Ir1": {"isomer_shift_mm_per_s": 0.56, "quadrupole_splitting_mm_per_s": -0.99, "Vzz_1e21_V_per_m2": -6.43, "asymmetry": 0, "Vzz_axis": "along c"}, "Ir2": {"isomer_shift_mm_per_s": 1.21, "quadrupole_splitting_mm_per_s": 0.44, "Vzz_1e21_V_per_m2": 2.77, "asymmetry": 0.46, "Vzz_axis": "at right angles to c"}}, "mean_isomer_shift_mm_per_s": 0.99}, "structure": {"cell": {"a": 4.227, "c": 9.867}, "sites": [["La", "2g", 0, 0.5, 0.2534], ["Ir", "1a", 0, 0, 0], ["Ir", "2g", 0, 0.5, 0.6247], ["Cu", "1b", 0.5, 0.5, 0], ["Si", "1c", 0.5, 0.5, 0.5], ["Si", "1d", 0, 0, 0.5], ["Si", "2g", 0, 0.5, 0.8714]], "relaxed_in": "r²SCAN", "starting_structure": "a calculated one from the Alexandria database"}, "ground_state": {"method": "r²SCAN", "program": "dft", "energy_above_hull_meV_per_atom": 65, "magnetic_order": "none"}, "notes_on_the_results": {"notes": ["The parameters are for atoms at rest. Velocities are for the γ ray of 73 keV. The splitting has the sign of eQVzz, for the ground level's tabulated quadrupole moment Q of +751 mb (Stone, IAEA, INDC(NDS)-0833, 2021). A site's number counts its element's sites in the structure's order.", "By Löwdin's projections in the DFT code, Ir1's d orbitals hold 8.12 electrons, and dxy + dx²−y² − (dxz + dyz)/2 − dz² is −0.16, with z along the axis of Vzz; Ir2's d orbitals hold 8.10 electrons, and dxy + dx²−y² − (dxz + dyz)/2 − dz² is +0.02, with z along the axis of Vzz. These counts move charge from anions to cations, so they compare only between sites with like neighbours, and to about 0.03 electron. A positive imbalance makes Vzz more positive, but uneven p orbitals, which aren't counted, often outweigh it.", "The isomer shift is against Ir metal, from the density at the nucleus by a straight line that is fitted to the measured shifts of 7 sites. So few sites make the known error itself unsure, and five of them are complex ions, which we calculated in salts of our own choice."]}, "run_times": {"this_property": ["r²SCAN single point with electric field gradients (10 atoms, 2,250 k-points): 3.3 min on 4 vCPUs (Intel Xeon).", "r²SCAN single point with electric field gradients on a coarser k-mesh as a check (10 atoms, 1,024 k-points): 89 s on 4 vCPUs (Intel Xeon).", "r²SCAN single point (10 atoms, 486 k-points): 41 s on 4 vCPUs (AMD EPYC).", "Together these used 22 vCPU-minutes."]}}